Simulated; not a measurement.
{"formula": "La8GeTe4S3", "space_group": "R-3m", "property": "electric field gradients and quadrupole couplings", "method": {"name": "r²SCAN+rVV10", "program": "dft", "known_error": "In our tests on 74 crystals, 83 quadrupole couplings of various elements lay typically 10% from the measured ones, and within 25% four times in five, though small ones can be far off."}, "notes": ["The gradients are for atoms at rest. Vzz is the tensor's principal value of largest size. A coupling is the size of eQVzz/h, for the isotope's tabulated quadrupole moment Q (Stone, IAEA, INDC(NDS)-0833, 2021). A site's number counts its element's sites in the structure's order.", "Spin–orbit coupling is left out, which can move the gradients at and beside Te. In our tests it moved some heavy elements' by next to nothing, and Bi's in Bi₂Se₃ by over half."], "caution": "Some of these results are doubtful; see the notes after them.", "structure": {"cell": {"a": 8.674, "c": 22.16}, "sites": [["La", "6c", 0, 0, 0.2624], ["La", "18h", 0.1655, 0.8345, 0.5943], ["Ge", "3a", 0, 0, 0], ["Te", "3b", 0, 0, 0.5], ["Te", "9d", 0.5, 0, 0.5], ["S", "9e", 0.5, 0, 0]], "relaxed_in": "r²SCAN+rVV10", "starting_structure": "a calculated one from the Alexandria database"}, "values": {"sites": {"La1": {"Vzz_1e21_V_per_m2": 0.02}, "La2": {"Vzz_1e21_V_per_m2": -5.48, "asymmetry": 0.05, "Vzz_axis": "along its bonds to Ge and Te", "isotope": "139La", "quadrupole_coupling_size_MHz": 27.3, "highest_NQR_line_MHz": 5.85}, "Ge": {"Vzz_1e21_V_per_m2": 0.61, "asymmetry": 0.0, "isotope": "73Ge", "quadrupole_coupling_size_MHz": 2.89, "highest_NQR_line_MHz": 0.481}, "Te1": {"Vzz_1e21_V_per_m2": 2.92, "asymmetry": 0.0}, "Te2": {"Vzz_1e21_V_per_m2": 3.55, "asymmetry": 0.63}, "S": {"Vzz_1e21_V_per_m2": 0.49, "asymmetry": 0.99, "isotope": "33S", "quadrupole_coupling_size_MHz": 0.825, "highest_NQR_line_MHz": 0.475}}}, "ground_state": {"method": "r²SCAN+rVV10", "program": "dft", "energy_above_hull_meV_per_atom": 15, "magnetic_order": "none"}, "notes_on_the_results": {"notes": ["At La1, a coarser mesh of k-points changes the gradient by 51%.", "At Ge, Te1, Te2 and S, a coarser mesh of k-points may change the gradient by up to a quarter, or by 0.04 × 10²¹ V/m² where it is small.", "At La1 the asymmetry comes out as 0.00, with Vzz along c, and 139La's coupling and highest NQR line as 0.124 and 0.027 MHz. Only Vzz is given as a value, and it shows only that the gradient is near zero, since in a metal so small a one may be mostly the k-mesh's noise.", "Where the asymmetry is near 1, Vzz's sign and axis say little."]}, "run_times": {"this_property": ["r²SCAN+rVV10 single point with electric field gradients, 2 runs (16 atoms): 29 s (6×6×6 k-mesh) and 37 s (432 k-points) on 16 vCPUs (Intel Xeon)."]}}